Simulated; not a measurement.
{"step": "Ta(CH3)I4* → TaI4* + CH3*", "face": "Al₃Ta(110)", "about": "Part of a network of reactions for the thermal atomic layer deposition of Al3Ta on itself. The slab was cut from the crystal at rev-vdW-DF2's lattice (a = 3.846, c = 8.550 Å), and is 8.1 Å thick, with its lowest 57% of atoms held and Al outermost. In rev-vdW-DF2 it had the lowest surface energy of 23 endings of 9 low-index faces that aren't polar, each in its smallest cell, at chemical potentials midway between those of the film's equilibria with its two neighbouring solids. In rev-vdW-DF2's tests of this slab with Cl, CO and an adatom, a finer k-mesh than the energies' moved an energy of adsorption by up to 0.01 eV (0.7%), a wider cell (where the site was the same) by 0.01 eV (0.6%), and more held layers by 0.04 eV (2.3%), where the percentages are of those energies' mean size.", "method": "Plane-wave PAW DFT in our DFT code. rev-vdW-DF2 made the structures and vibrations, from starts that learned potentials proposed, and r²SCAN+rVV10, optB88-vdW and RPBE are single points on those structures. optB88-vdW is close kin to rev-vdW-DF2, so their agreement shows little, and RPBE has no dispersion, so it binds large fragments too weakly. A star marks what is adsorbed. Each fragment is alone in its cell on a clean face, where a film that grows is crowded and rough. Energies are electronic, with no zero-point energy unless they say so. The slab is Al66Ta18, with its lowest 48 atoms held, in a cell of 1.40 nm² by 25 Å, with a dipole correction. Its k-mesh is 2×2 shifted for structures and 3×3 for energies, which are extrapolated from a Gaussian smearing of 0.2 eV. Each energy had a search for lower electronic states. rev-vdW-DF2's also tested for a magnet, and the other methods have spin only where it found one. Wavenumbers are with the slab held still, so by the reduced mass the stretch of a bond to one of its atoms is too low, by up to about half where that atom is much the lighter. Reactants and products are each at their lowest found, and apart, from runs that aren't among those timed here. Atoms count as bonded within 1.22 times the sum of their covalent radii plus 0.1 Å, and hollows of different stacking aren't told apart.", "search": "The learned potential PET-MAD began 36 scans and 80 guesses with the bonds half made, and refined the lowest, which it also tried at 24 other places. Another learned potential climbed from 32 copies of the lowest tops. DFT tried 3 of the lowest paths, and a lower one may exist. Moves between sites and conformers are taken to be faster than the step. One calculator jumped between all these structures, which is the likely cause of any warning on its trajectory's energy.", "known_errors": ["Against 15 barriers of small molecules on Ru, Rh, Ir and NiAl, derived from measurements (three are those of functionals that match molecular beams, one of them RPBE), the mean absolute error was 0.41 eV (46% of the mean size) in rev-vdW-DF2, 0.50 (55%) in r²SCAN+rVV10, 0.35 (39%) in optB88-vdW and 0.16 (18%) in RPBE. On average rev-vdW-DF2 put the 7 from the gas 0.56 eV (77%) too low, the 5 splittings on the surface 0.29 eV (31%) too low and the 3 recombinations 0.28 eV (22%) too high. In rev-vdW-DF2, 29 differences between them of over 0.2 eV (0.87 on average) were 58% off, and 86% had the right sign. So rev-vdW-DF2 missed our pass mark (0.2 eV and 25%, with differences under 50% off and 85% right in sign). RPBE met it. Trends between faces are barely tested. No measured case had a halogen, a precursor or a large ligand, or was on Mo or a silicide.", "In all 26 whole reactions that were checked against tabulated enthalpies (of metal halides, carbonyls and RuO₄), all four methods put the way from the gaseous precursor to the film too far uphill, by a mean 1.6 to 1.9 eV a molecule (47% to 57% of the mean size). Their spread doesn't show this error, and how it's shared among the steps is unknown.", "A random 162 steps were searched again on PET-MAD alone, about three times as hard and from another seed. In rev-vdW-DF2 its top was over 0.1 eV lower (about 14% of a typical barrier) in 24, and that much higher in 11. Only 10 of the lower ones were converged saddles that lead to the products, and those were at most 0.5 eV lower.", "As a test of the program alone, VASP made r²SCAN+rVV10 single points on the same structures for 1099 steps of smaller fragments without spin. Its barriers differed from our DFT code's by a mean 0.004 eV (0.6% of their mean size), and by at most 0.03."], "outcome": "The top is a saddle that was converged on DFT's forces, with a negative curvature along its mode. DFT relaxations from its two sides gave the structures before and after it. Those could stop at 0.05 eV/Å, so either may be a shelf and no true minimum.", "top_above_the_reactants_eV": {"rev-vdW-DF2": 0.28, "r²SCAN+rVV10": 0.51, "optB88-vdW": 0.29, "RPBE": 0.36, "range": "0.23 eV, 64% of their mean size (0.23 eV without RPBE)"}, "reaction_energy_eV": {"rev-vdW-DF2": -1.02, "r²SCAN+rVV10": -0.8, "optB88-vdW": -1.01, "RPBE": -1.04, "range": "0.24 eV, 25% of their mean size (0.22 eV without RPBE)", "signs": "agree"}, "rates": {"about": "By transition-state theory, at kT/h over the highest in free energy of the top and the two sides, with no tunnelling, diffusion or count of equivalent paths. Where two fragments meet, a constant is per site, and is to be multiplied by both coverages. The adsorbate's atoms vibrate harmonically on a rigid slab, with imaginary modes and those under 50 cm⁻¹ raised to that, which understates the entropy of what is loosely bound.", "°C": [200, 300, 400], "forward": {"rev-vdW-DF2_zero_point_change_to_the_top_eV": -0.02, "rev-vdW-DF2_prefactor_over_the_top_at_300_°C_per_s": "3.2e+12", "log10_rate_constant_per_s": {"rev-vdW-DF2": [9.7, 10.3, 10.6], "r²SCAN+rVV10": [7.3, 8.2, 8.9], "optB88-vdW": [9.7, 10.2, 10.5], "RPBE": [8.9, 9.5, 10.0], "range": [2.4, 2.1, 1.7], "range_without_RPBE": [2.4, 2.1, 1.7]}}, "backward": {"rev-vdW-DF2_zero_point_change_to_the_top_eV": 0.02, "rev-vdW-DF2_prefactor_over_the_top_at_300_°C_per_s": "2.9e+11", "log10_rate_constant_per_s": {"rev-vdW-DF2": [-2.6, -0.1, 1.6], "r²SCAN+rVV10": [-2.7, -0.2, 1.5], "optB88-vdW": [-2.5, -0.1, 1.6], "RPBE": [-3.6, -1.0, 0.8], "range": [1.1, 0.9, 0.8], "range_without_RPBE": [0.2, 0.1, 0.1]}}}, "in_rev-vdW-DF2": {"apart": {"Ta(CH3)I4*": "Ta to 3 Al; I to 2 Al (×2); I to 1 Al (×2)", "TaI4*": "Ta to 4 Al and 1 Ta; I to 2 Al (×2); I to 1 Al (×2)", "CH3*": "C to 1 Al"}, "along_the_path": {"before": {"eV_against_the_top_on_the_structures_mesh": -0.3, "parting_Ta1–C2_Å": 2.44, "bonded": "Ta to 4 Al and 1 Ta; C to 1 Al; I to 2 Al (×2); I to 1 Al"}, "top": {"eV_against_the_top_on_the_structures_mesh": 0.0, "parting_Ta1–C2_Å": 3.29, "bonded": "Ta to 4 Al and 1 Ta; C to 1 Al; I to 2 Al (×2); I to 1 Al"}, "after": {"eV_against_the_top_on_the_structures_mesh": -1.19, "parting_Ta1–C2_Å": 5.34, "bonded": "Ta to 4 Al and 1 Ta; C to 1 Al; I to 1 Al (×3); I to 2 Al"}}, "at_the_top": {"bonds_to_the_slab_Å": {"Ta1–Al(s)": [2.78, 2.99, 3.04, 3.25], "Ta1–Ta(s)": [2.87], "C2–Al(s)": [2.06], "I6–Al(s)": [2.8, 3.25], "I7–Al(s)": [2.78, 3.12], "I8–Al(s)": [2.67]}, "own_bonds_Å": {"C2–H3": 1.09, "C2–H4": 1.1, "C2–H5": 1.1, "Ta1–I6": 2.99, "Ta1–I7": 3.0, "Ta1–I8": 2.94, "Ta1–I9": 2.85}, "bader_charge_e": -2.07, "bader_charges_e": {"Ta1": 0.74, "C2": -0.68, "H3": 0.02, "H4": 0.01, "H5": -0.0, "I6": -0.57, "I7": -0.57, "I8": -0.58, "I9": -0.45}, "work_function_eV": {"clean": 4.01, "with_it": 4.86}, "d_band_centre_of_the_bonded_atoms_when_clean_eV": 0.47, "largest_move_of_a_slab_atom_Å": 0.29, "wavenumbers_cm-1": "43i 20 32 37 52 59 66 73 86 93 100 102 112 115 127 140 187 237 416 625 646 1119 1375 1389 2913 3016 3074", "structure_Å": "Ta1 0.00 0.00 1.67; C2 1.86 2.65 2.23; H3 0.94 2.90 2.77; H4 2.51 2.03 2.87; H5 2.39 3.58 1.98; I6 2.61 -1.20 2.48; I7 -2.78 0.86 2.42; I8 -1.06 -2.52 2.76; I9 0.21 0.68 4.43; Ta(s) 0.31 -0.16 -1.18; Al(s) 1.69 -2.27 0.07; Al(s) -1.04 2.07 0.13; Al(s) -1.09 -2.35 0.10; Al(s) 1.72 2.01 0.29; Al(s) 4.40 -2.27 0.00; Al(s) -3.79 1.97 0.08"}}, "run_times": ["a search for a fragment's poses with the learned potential PET-MAD (93 atoms): 515 s on 16 vCPUs (AMD EPYC).", "a search for a step's saddles with the learned potential PET-MAD (93 atoms): 3,131 s on 16 vCPUs (Intel Xeon).", "rev-vdW-DF2 search for a saddle and its ends in our DFT code, with the learned potential PET-MAD choosing the steps, 2 runs (93 atoms): 907 to 4,525 s each on 16 vCPUs (AMD EPYC, Intel Xeon).", "rev-vdW-DF2 relaxation of a slab in our DFT code (84 atoms): 35 s on 16 vCPUs (AMD EPYC).", "rev-vdW-DF2 single point on a slab in our DFT code, with a search for lower electronic states, 3 runs (84 to 93 atoms): 18 to 240 s each on 16 vCPUs (AMD EPYC).", "r²SCAN+rVV10 single point on a slab in our DFT code, with a search for lower electronic states, 2 runs (84 to 93 atoms): 126 to 191 s each on 16 vCPUs (AMD EPYC).", "optB88-vdW single point on a slab in our DFT code, with a search for lower electronic states, 2 runs (84 to 93 atoms): 29 to 133 s each on 16 vCPUs (AMD EPYC).", "RPBE single point on a slab in our DFT code, with a search for lower electronic states, 2 runs (84 to 93 atoms): 28 to 391 s each on 16 vCPUs (AMD EPYC, Intel Xeon).", "searches for saddles and their ends with a learned potential, and not DFT (93 atoms): 43 s on one shared H100.", "rev-vdW-DF2 force constants of an adsorbate by finite differences in our DFT code, 2 runs (93 atoms): 309 to 478 s each on 16 vCPUs (AMD EPYC)."]}